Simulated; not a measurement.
{"formula": "V4Cr3Fe2", "space_group": "P-3m1", "property": "magnetic ground state among collinear orders", "method": {"name": "r²SCAN", "program": "dft", "known_error": "On metals of V to Ni other than oxides and halides in our tests, it told rightly whether a magnet has a net moment or is an antiferromagnet in 82 of 96, made strong magnets' net moments 14% too large on average, and gave moments to 13 of 22 that have no magnetic order. Its competing phases and elements may have used any of our builds. Put on one zero, their energies agreed within 0.13 meV per atom in nine of ten, but about one magnetic run in fifty ended in another state."}, "notes": ["The moments are spins alone, and a site's is that within a sphere whose radius is about 0.4 of its atom's shortest bond.", "A label such as V1 counts that element's sites, in the structure's order.", "r²SCAN puts the magnetic metals Cr, Fe and Co too low in energy beside many of their compounds, so one that has been made can seem unstable, most of all where that element is among its competing phases.", "Plain r²SCAN's moments in the antiferromagnetic metals that we tested were about right where the measured ones are large, but 1 to 2 μB too high where those are about 2 μB or less. Plain r²SCAN also gives moments, small or large, to many metals that have no magnetic order."], "caution": "Some of these results are doubtful; see the notes after them.", "structure": {"cell": {"a": 4.156, "c": 7.664}, "sites": [["V", "2c", 0, 0, 0.3315], ["V", "2d", "1/3", "2/3", 0.1089], ["Cr", "1a", 0, 0, 0], ["Cr", "2d", "1/3", "2/3", 0.4417], ["Fe", "2d", "1/3", "2/3", 0.779]], "relaxed_in": "r²SCAN", "starting_structure": "a calculated one from the Alexandria database"}, "values": {"magnetic_order": "antiferromagnetic", "kind_of_order_is_decided_in_this_method": true, "net_moment_μB_per_formula_unit": 0.0, "site_moments_μB": {"V1": [1.46, -1.46], "V2": [1.5, -1.5], "Cr1": [1.78, -1.78], "Cr2": [2.17, -2.17], "Fe": [2.28, -2.28]}, "list_of_orders": [{"order": "the ground state's order (spins opposed in all of the Fe–V2 pairs at 2.53 Å, all of the Cr2–V1 pairs at 2.54 Å, all of the Cr2–V2 pairs at 2.55 Å and all of the Cr2–Cr2 pairs at 2.56 Å)", "energy_meV_per_magnetic_atom": -71}, {"order": "spins opposed in all of the Fe–V2 pairs at 2.53 Å, all of the Cr2–V1 pairs at 2.54 Å, half of the Cr2–V2 pairs at 2.55 Å and all of the Cr2–Cr2 pairs at 2.56 Å (1.1 to 1.4 μB on only 3/4 of the V)", "energy_meV_per_magnetic_atom": -9.4}, {"order": "spins opposed in none of the Fe–V2 pairs at 2.53 Å, all of the Cr2–V1 pairs at 2.54 Å, all of the Cr2–V2 pairs at 2.55 Å and all of the Cr2–Cr2 pairs at 2.56 Å (0.3 to 1.2 μB on V and 2.1 μB on only 2/3 of the Cr)", "energy_meV_per_magnetic_atom": -7.0}, {"order": "spins opposed in all of the Fe–V2 pairs at 2.53 Å, all of the Cr2–V1 pairs at 2.54 Å, all of the Cr2–V2 pairs at 2.55 Å and none of the Cr2–Cr2 pairs at 2.56 Å (0.7 to 1.7 μB on Cr)", "energy_meV_per_magnetic_atom": 0}]}, "ground_state": {"method": "r²SCAN", "program": "dft", "energy_above_hull_meV_per_atom": 46}, "notes_on_the_results": {"notes": ["By their coarse meshes of k-points, the list's energies can be several meV off.", "Spins are opposed in all of the Fe–V2 pairs at 2.53 Å and in all of the Cr1–V1 pairs at 2.54 Å.", "This is the lowest state found from 85 collinear starts. The list's distances and energies, per V or Cr or Fe atom, are from rougher runs with fewer k-points, on one structure close to the final one. With the two compared states relaxed and with the full k-points, this state lies 58 meV per V or Cr or Fe atom below the state that parallel spins led to. Some spins of a parallel start turned over by themselves, so there is no relaxed parallel state to compare with."]}}